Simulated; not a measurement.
{"formula": "LaAuH", "space_group": "P4/nmm", "property": "orbital make-up of the electronic states", "method": {"name": "r²SCAN, with Löwdin's projections of the states", "program": "our DFT code", "known_error": "In our tests on 61 crystals, our DFT code and VASP agreed within 0.05 eV on a centre and 1 point on a share nine times in ten, but another choice of orbitals often changes a share by 10 to 60% of itself, and typically moves a centre by 0.1 eV, or by 0.3 for an early metal's d and 0.7 for a metal's p."}, "notes": ["Our DFT code projects the states on free atoms' orbitals, made orthogonal by Löwdin's method, and our own script averages over energy, so counts and shares are approximate.", "A shell's centre is the mean energy of the middle 80% of its filled states, over all its element's atoms, and its marks are the means around their 10% and 90% points. Its count includes its share of the bonds, so a formally empty shell has one too.", "Energies are from the Fermi level, and states are counted down to −12 eV, or −17 for La 5d. A shell may have gaps between its marks, so its centre is a mean and needn't be a level. Weight in a distant band can pull a mark far out, and the centre too.", "Densities of states are of both spins, and are converged to about 5%, except beside narrow peaks and in dips. Those at the Fermi level are averaged over about 0.1 eV, so beside a steep edge they take in its tail.", "The rest of the states lies in shells that aren't named, such as most elements' outer s, or in no orbital, as between the atoms. Most metals' empty p shells aren't projected on, so their neighbours' counts and shares take in part of that weight.", "The d shell of La is wide enough to take in part of the neighbours' states, so its weight in the filled states and at the Fermi level can be too high.", "The f shell of La is empty in the free atom, so its count is mixed in from other states, and its weight in the filled states and at the Fermi level depends much on the projection.", "These states are calculated without spin–orbit coupling, which would split Au 5d."], "values": {"filled_shells": {"La 5d": {"electrons_per_atom": 2.1, "centre_eV": -3.03, "lower_mark_eV": -5.4, "upper_mark_eV": -0.2}, "La 4f": {"electrons_per_atom": 0.2, "centre_eV": -2.96, "lower_mark_eV": -5.0, "upper_mark_eV": -0.2}, "Au 5d": {"electrons_per_atom": 9.6, "centre_eV": -4.64, "lower_mark_eV": -5.4, "upper_mark_eV": -3.9}, "H 1s": {"electrons_per_atom": 1.1, "centre_eV": -4.4, "lower_mark_eV": -5.5, "upper_mark_eV": -3.3}}, "states_at_the_fermi_level_per_eV_per_atom": 0.5, "mean_states_per_eV_per_atom_in_ranges_from_the_fermi_level": {"−1.5 to 0 eV": 0.22, "−0.3 to 0 eV": 0.45, "0 to 0.3 eV": 0.4, "0 to 1.5 eV": 0.53}, "shares_at_the_fermi_level_percent": {"La 5d": 61, "La 4f": 7, "Au 5d": 3, "H 1s": 2, "the rest": 26}, "states_at_the_fermi_level_per_eV_per_atom_of_its_element": {"La 5d": 0.91, "La 4f": 0.1, "Au 5d": 0.052, "H 1s": 0.036}}, "structure": {"origin_choice": 2, "cell": {"a": 3.958, "c": 7.432}, "sites": [["La", "2c", 0.25, 0.25, 0.1915], ["Au", "2c", 0.25, 0.25, 0.611], ["H", "2a", 0.75, 0.25, 0]], "relaxed_in": "r²SCAN", "starting_structure": "a calculated one from the Open Quantum Materials Database"}, "ground_state": {"method": "r²SCAN", "program": "our DFT code", "energy_above_hull_meV_per_atom": 0, "magnetic_order": "none"}, "notes_on_the_results": {"notes": ["Within 1.5 eV of the Fermi level the density of states, per eV and atom and averaged over about 0.1 eV, is highest (1.30) at +1.35 eV. Unaveraged, it is under 0.002, as in a gap or a very light band, from about −1.82 to −1.32 eV."]}, "run_times": {"this_property": ["Our DFT code, r²SCAN single point with density of states (6 atoms, 405 k-points, 2,601-point k-mesh for the density of states): 35 s on 4 vCPUs (Intel Xeon)."]}}